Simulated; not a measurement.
{"formula": "CaPtCuAl5", "space_group": "Imm2", "property": "electric field gradients and quadrupole couplings", "method": {"name": "r²SCAN", "program": "dft", "known_error": "These runs use's own PAW data, which differ from the ground state's."}, "notes": ["The gradients are for atoms at rest. Vzz is the tensor's principal value of largest size. A coupling is the size of eQVzz/h, for the isotope's tabulated quadrupole moment Q (Stone, IAEA, INDC(NDS)-0833, 2021). A site's number counts its element's sites in the structure's order.", "Spin–orbit coupling is left out, which can move the gradients at and beside Pt. In our tests it moved some heavy elements' by next to nothing, and Bi's in Bi₂Se₃ by over half.", "At Ca, Cu, Al1, Al2 and Al3, a coarser mesh of k-points may change the gradient by up to a quarter, or by 0.04 × 10²¹ V/m² where it is small.", "We haven't compared a gradient at Pt with measurement, so the known error doesn't cover it."], "caution": "Some of these results are doubtful; see the notes after them.", "structure": {"cell": {"a": 3.984, "b": 7.336, "c": 9.687}, "sites": [["Ca", "2a", 0, 0, 0], ["Pt", "2b", 0, 0.5, 0.242], ["Cu", "2b", 0, 0.5, 0.7487], ["Al", "2b", 0, 0.5, 0.9919], ["Al", "4d", 0, 0.186, 0.3447], ["Al", "4d", 0, 0.1903, 0.6527]], "relaxed_in": "r²SCAN", "starting_structure": "a calculated one from the Open Quantum Materials Database"}, "values": {"sites": {"Ca": {"Vzz_1e21_V_per_m2": 3.21, "asymmetry": 0.13, "isotope": "43Ca", "quadrupole_coupling_size_MHz": 3.16, "highest_NQR_line_MHz": 0.677}, "Pt": {"Vzz_1e21_V_per_m2": 2.28, "asymmetry": 0.76, "Vzz_axis": "along a"}, "Cu": {"Vzz_1e21_V_per_m2": -0.38, "asymmetry": 0.38, "isotope": "63Cu", "quadrupole_coupling_size_MHz": 2.01, "highest_NQR_line_MHz": 1.03}, "Al1": {"Vzz_1e21_V_per_m2": -4.18, "asymmetry": 0.34, "isotope": "27Al", "quadrupole_coupling_size_MHz": 14.8, "highest_NQR_line_MHz": 4.35}, "Al2": {"Vzz_1e21_V_per_m2": -1.95, "asymmetry": 0.32, "isotope": "27Al", "quadrupole_coupling_size_MHz": 6.9, "highest_NQR_line_MHz": 2.03}, "Al3": {"Vzz_1e21_V_per_m2": -1.68, "asymmetry": 1.0, "isotope": "27Al", "quadrupole_coupling_size_MHz": 5.95, "highest_NQR_line_MHz": 1.58}}}, "ground_state": {"method": "r²SCAN", "program": "dft", "energy_above_hull_meV_per_atom": 40, "magnetic_order": "none"}, "notes_on_the_results": {"notes": ["At Pt, a coarser mesh of k-points changes the gradient by 9%.", "By Löwdin's projections in the DFT code, Pt's d orbitals hold 9.06 electrons, and dxy + dx²−y² − (dxz + dyz)/2 − dz² is −0.01, with z along the axis of Vzz. These counts move charge from anions to cations, so they compare only between sites with like neighbours, and to about 0.03 electron. A positive imbalance makes Vzz more positive, but uneven p orbitals, which aren't counted, often outweigh it.", "The gradient at Pt is what is left of large parts that cancel.", "Where the asymmetry is near 1, Vzz's sign and axis say little."]}, "run_times": {"this_property": ["r²SCAN single point with electric field gradients (8 atoms, 3,600 k-points): 98 s on 4 vCPUs (Intel Xeon).", "r²SCAN single point with electric field gradients on a coarser k-mesh as a check (8 atoms, 1,536 k-points): 56 s on 4 vCPUs (Intel Xeon).", "r²SCAN single point (8 atoms, 640 k-points): 28 s on 4 vCPUs (AMD EPYC).", "Together these used 12 vCPU-minutes."]}}